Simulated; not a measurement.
{"formula": "Y2ScAu2", "space_group": "P4/mbm", "property": "magnetic ground state among collinear orders", "method": {"name": "r²SCAN", "program": "dft", "known_error": "On metals with no moment on V to Ni or in an f shell in our tests, it told rightly whether a magnet has a net moment or is an antiferromagnet in 4 of 7, gave moments to 7 of 18 that have no magnetic order, and made weak magnets' moments several times too large. Its competing phases and elements may have used any of our builds. Put on one zero, their energies agreed within 0.13 meV per atom in nine of ten, but about one magnetic run in fifty ended in another state."}, "notes": ["The moments are spins alone, and a site's is that within a sphere whose radius is about 0.4 of its atom's shortest bond.", "The values with spin–orbit coupling rest on a further run, with no atom moved and the spins started along c. All the others leave it out.", "The polarisation is averaged over about 0.1 eV.", "r²SCAN can give a metal moments that are too large, or that the real one lacks, and can choose the wrong order."], "caution": "Some of these results are doubtful; see the notes after them.", "structure": {"cell": {"a": 7.94, "c": 3.827}, "sites": [["Y", "4g", 0.1638, 0.6638, 0], ["Sc", "2b", 0, 0, 0.5], ["Au", "4h", 0.3647, 0.8647, 0.5]], "relaxed_in": "r²SCAN", "starting_structure": "a calculated one from the Alexandria database"}, "values": {"magnetic_order": "ferromagnetic", "kind_of_order_is_decided_in_this_method": true, "net_moment_μB_per_formula_unit": 1.44, "magnetisation_T": 0.14, "site_moments_μB": {"Y": 0.1, "Sc": 0.42, "Au": 0.04}, "spin_polarisation_at_fermi_level_percent": 7, "with_spin_orbit": {"sizes_of_spin_moments_μB": {"Sc": 0.28}, "net_spin_moment_μB_per_formula_unit": 0.87}, "without_it_on_the_same_k_points": {"sizes_of_spin_moments_μB": {"Sc": 0.4}, "net_spin_moment_μB_per_formula_unit": 1.38}, "list_of_orders": [{"order": "parallel spins", "energy_meV_per_magnetic_atom": 0}, {"order": "spins opposed in none of the Sc–Sc pairs at 3.83 Å and 1/4 at 5.61 Å", "energy_meV_per_magnetic_atom": 18.6}, {"order": "spins opposed in all of the Sc–Sc pairs at 3.83 Å and none at 5.61 Å (0.2 μB on Sc)", "energy_meV_per_magnetic_atom": 22}, {"order": "spins opposed in none of the Sc–Sc pairs at 3.83 Å and half at 5.61 Å (0.2 μB on Sc)", "energy_meV_per_magnetic_atom": 27}]}, "ground_state": {"method": "r²SCAN", "program": "dft", "energy_above_hull_meV_per_atom": 79}, "notes_on_the_results": {"notes": ["By their coarse meshes of k-points, the list's energies can be several meV off.", "This is the lowest state found from eight collinear starts. The list's distances and energies, per Sc, are from rougher runs with fewer k-points, on the structure relaxed from parallel spins. With the two compared states relaxed and with the full k-points, the best other state lies 10.9 meV per Sc higher. Most of the moment lies outside the spheres of the atoms that count as magnetic, so these energies aren't couplings between those atoms' spins. The list leaves out the state without moments, which lies at +29."]}}